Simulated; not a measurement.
{"molecule": "Ir(acac)3", "what": "The cross section and rate for the ionisation of tris(acetylacetonato)iridium by electrons, with its polarisability, in the gas", "formula": "C15H21IrO6", "ligands": {"acac": "acetylacetonato"}, "about": "Each species is calculated as one molecule in vacuum, in its lowest form found. Molecules are chosen to fill series, and some have never been made.", "series": ["The ions of M(acac)3, in the gas", "The ions of IrX3, in the gas", "The ions of Ir(acac)ₙ, in the gas"], "method": {"structure": "The lowest form found of the neutral, a singlet, from starts that the learned potential OrbMol-v2 proposed. It was relaxed in ωB97X-D3(BJ), in PySCF.", "cross_section": "The binary-encounter-Bethe (BEB) model of Kim and Rudd (Phys. Rev. A 50, 3954), a formula with no fitted constant, on the binding and kinetic energies of Hartree–Fock orbitals from PySCF 2.15.1. Those are in def2-TZVP. The level with the largest share (59%) of the orbital that ωB97X-D3(BJ)'s ion lacks is moved to ωB97M-V's vertical ionisation energy, as is any that lies above that, and the others keep Hartree–Fock's energies, which are often too deep. The rates depend strongly on those levels, so they're rougher than the peak. It's the total over all the ions that a collision gives, but leaves out excitation followed by autoionisation. Orbitals of like energies are listed together. Atoms beyond Ne have that basis uncontracted, and SBKJC core potentials, after Huo and Kim (Chem. Phys. Lett. 319, 576). Ionisation from those cores is left out.", "on_G₀W₀'s_levels": "The same sum, on ωB97X-D3(BJ)'s orbitals in that basis, with their binding energies from PySCF's G₀W₀ (density-fitted, by analytic continuation), and with no level moved. Each estimates a band of the photoelectron spectrum, without spin–orbit coupling, though beyond about 20 eV a real band often breaks up into satellites. Levels that DFT puts deeper than 40 eV only keep DFT's energies, and are marked so. A level's make-up is Löwdin's, in the free atoms' orbitals.", "dipole_and_polarisability": "ωB97M-V without its VV10 term, in PySCF, with all electrons in x2c-TZVPPall and diffuse functions. The polarisability is the electronic part alone, from the dipole in small static fields."}, "checks_against_measurements": ["On 1 measured peak cross section of a transition metal's compound, BEB on Hartree–Fock's levels is off by 0.30 Å² (2.0%), but that is too few to judge. BEB on G₀W₀'s levels is off by 9.7%.", "The rates, and the cross sections away from the peak, aren't checked.", "On 23 measured first photoelectron bands of transition metals' compounds (mostly closed shells), G₀W₀ is off by a mean of 0.25 eV (2.6%) and at most 0.7 eV, which passes the limit of 5% that was set beforehand. Their deeper levels aren't checked.", "On 16 measured polarisabilities (of hydrides, halides, three metallocenes and OsO4), ωB97M-V is off by a mean of 0.31 Å³ (3.6%), which passes the limit of 6% that was set beforehand, as do its trends. It had no case like this one, so this counts as unchecked."], "vertical_ionisation_energy_eV": {"ωB97M-V": 6.98, "PBE0-D3(BJ)": 6.68, "r²SCAN-D4": 6.44, "B2GP-PLYP-D3(BJ)": 6.86}, "Hartree–Fock_orbitals_[binding_eV,kinetic_eV,electrons]": [[8.6, 46.3, 4, "moved to the ionisation energy"], [9.0, 38.1, 2], [9.9, 66.6, 2], [10.4, 58.5, 4], [11.3, 59.9, 2], [11.9, 57.6, 4], [12.9, 54.5, 6], [13.6, 48.5, 4], [13.8, 43.3, 2], [14.4, 42.1, 6], [14.7, 32.8, 6], [15.2, 33.2, 10], [15.4, 38.0, 2], [15.9, 32.2, 4], [16.2, 40.7, 2], [16.3, 47.9, 4], [16.4, 36.1, 4], [16.7, 35.1, 4], [18.0, 37.8, 6], [18.6, 49.3, 6], [19.8, 53.6, 4], [20.8, 50.3, 2], [21.8, 47.4, 6], [25.8, 37.6, 6], [27.4, 40.1, 6], [28.7, 44.4, 6], [37.3, 70.4, 12], [66.5, 60.3, 6], [114.0, 45.8, 2], [306.4, 435.9, 30], [559.0, 794.4, 12]], "BEB_cross_section_Å²": {"8 eV": 0.491, "10 eV": 1.61, "12 eV": 3.23, "15 eV": 6.54, "20 eV": 15.7, "30 eV": 30.6, "50 eV": 44.2, "70 eV": 47.9, "100 eV": 47.7, "200 eV": 39.1, "500 eV": 23.6, "1000 eV": 14.5}, "its_peak": {"eV": 82, "Å²": 48.3}, "BEB_rate_coefficient_for_Maxwellian_electrons_m³_per_s": {"kT = 2 eV": {"value": 2.1e-15, "with_the_methods'_highest_and_lowest_ionisation_energies": [2.1e-15, 2.7e-15]}, "kT = 3 eV": {"value": 1.2e-14, "with_the_methods'_highest_and_lowest_ionisation_energies": [1.2e-14, 1.4e-14]}, "kT = 5 eV": {"value": 6.3e-14, "with_the_methods'_highest_and_lowest_ionisation_energies": [6.3e-14, 6.9e-14]}, "kT = 10 eV": {"value": 3.2e-13, "with_the_methods'_highest_and_lowest_ionisation_energies": [3.2e-13, 3.3e-13]}}, "on_G₀W₀'s_levels": {"G₀W₀_levels_[binding_eV,kinetic_eV,electrons,make-up]": [[7.3, 60.1, 4, "41% Ir 5d, 31% O 2p"], [7.5, 64.3, 2, "73% Ir 5d"], [8.4, 43.7, 2, "61% C 2p, 36% O 2p"], [8.7, 48.5, 4, "45% C 2p, 35% Ir 5d"], [9.7, 62.9, 2, "66% O 2p, 29% C 2p"], [10.2, 60.8, 4, "60% O 2p, 28% C 2p"], [11.2, 56.7, 6, "53% O 2p, 26% C 2p"], [12.1, 49.1, 4, "51% O 2p, 32% C 2p"], [12.5, 42.8, 2, "43% C 2p, 36% O 2p"], [12.9, 42.8, 2, "37% O 2p, 32% C 2p"], [12.9, 44.1, 4, "42% C 2p, 32% O 2p"], [13.5, 35.0, 6, "53% C 2p, 31% H 1s"], [13.8, 37.0, 4, "51% C 2p, 29% H 1s"], [14.0, 32.8, 6, "53% C 2p, 32% H 1s"], [14.1, 37.8, 2, "52% C 2p, 25% H 1s"], [14.3, 46.0, 6, "50% C 2p, 35% O 2p"], [14.7, 32.8, 8, "56% C 2p, 20% O 2p"], [15.0, 34.0, 4, "55% C 2p, 25% O 2p"], [15.9, 36.6, 6, "53% C 2p, 20% O 2p"], [16.4, 50.0, 6, "43% O 2p, 36% C 2p"], [17.3, 53.7, 4, "41% O 2p, 22% C 2p"], [18.2, 50.5, 2, "50% O 2p"], [19.1, 48.0, 6, "36% C 2p, 27% C 2s"], [22.3, 38.6, 6, "44% C 2s, 30% C 2p"], [23.7, 41.1, 6, "48% C 2s, 21% C 2p"], [24.4, 45.3, 6, "54% C 2s, 21% C 2p"], [31.3, 71.1, 12, "58% O 2s"], [59.5, 60.7, 6, "99% Ir 5p", "DFT's"], [102.7, 46.8, 2, "98% Ir 5s", "DFT's"], [280.3, 435.4, 30, "99% C 1s", "DFT's"], [523.0, 793.8, 12, "100% O 1s", "DFT's"]], "BEB_cross_section_Å²": {"8 eV": 0.34, "10 eV": 2.04, "12 eV": 4.54, "15 eV": 9.89, "20 eV": 21.9, "30 eV": 39.3, "50 eV": 54.0, "70 eV": 57.5, "100 eV": 56.5, "200 eV": 45.6, "500 eV": 27.2, "1000 eV": 16.6}, "its_peak": {"eV": 77, "Å²": 57.7}, "BEB_rate_coefficient_for_Maxwellian_electrons_m³_per_s": {"kT = 2 eV": 2.6e-15, "kT = 3 eV": 1.6e-14, "kT = 5 eV": 8.6e-14, "kT = 10 eV": 4.1e-13}, "agreement": "Its first level, at 7.25 eV, is 1% above ωB97M-V's vertical ionisation energy without its spin–orbit shift. Its peak is 19% above that on Hartree–Fock's levels, and its rate at kT = 3 eV is 36% above theirs."}, "in_ωB97M-V": {"dipole_moment_D": 0.01, "mean_polarisability_Å³": 37.6}, "atoms_in_ωB97X-D3(BJ)_Å": "Ir 0.000 0.000 0.000; C 2.193 -0.108 -3.667; C 1.515 0.438 -2.433; O 0.971 -0.451 -1.705; C 1.535 1.824 -2.192; C 0.962 2.503 -1.102; C 1.087 4.006 -1.019; O 0.322 1.983 -0.135; H 2.635 0.682 -4.287; H 2.979 -0.814 -3.358; H 1.458 -0.673 -4.260; H 2.050 2.438 -2.931; H 1.663 4.426 -1.854; H 1.571 4.274 -0.067; H 0.079 4.447 -1.010; C -1.522 0.691 3.933; C -0.546 0.397 2.820; O -1.074 0.364 1.664; C 0.811 0.194 3.130; C 1.854 -0.084 2.228; C 3.256 -0.276 2.755; O 1.756 -0.201 0.965; H -1.045 0.690 4.922; H -1.985 1.673 3.751; H -2.327 -0.060 3.913; H 1.084 0.259 4.183; H 3.601 -1.287 2.489; H 3.317 -0.145 3.843; H 3.928 0.441 2.259; C -1.323 -4.062 0.108; C -1.300 -2.584 -0.198; O -0.287 -1.975 0.270; C -2.350 -2.018 -0.944; C -2.491 -0.671 -1.324; C -3.699 -0.252 -2.126; O -1.689 0.280 -1.060; H -0.430 -4.531 -0.333; H -2.223 -4.557 -0.279; H -1.264 -4.205 1.198; H -3.140 -2.698 -1.262; H -4.258 0.507 -1.557; H -3.363 0.222 -3.061; H -4.361 -1.095 -2.360", "run_times": ["ωB97X-D3(BJ) relaxations of a neutral species, with its vibrations, and its single points in four functionals and with spin–orbit coupling, and its ions at that structure, its Hartree–Fock orbitals and its dipole in small fields, in PySCF (43 atoms): 6,496 s on 32 vCPUs (AMD EPYC).", "ωB97X-D3(BJ) single points of a neutral and its cation, with the neutral's Hartree–Fock orbitals and G0W0 levels, in PySCF (43 atoms): 3,830 s on 60 vCPUs (AMD EPYC)."]}